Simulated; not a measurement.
{"formula": "Ca2Ag2In", "space_group": "Immm", "property": "relaxed structure and formation energy", "method": {"name": "r²SCAN", "program": "dft", "known_error": "On alloys and other crystals with few anions or none in our tests, it missed measured formation enthalpies by 0.05 eV per atom and volumes by 1.5% on average. Its competing phases and elements may have used any of our builds. Put on one zero, their energies agreed within 0.13 meV per atom in nine of ten, but about one magnetic run in fifty ended in another state."}, "notes": ["A learned potential took the relaxation's first steps, and DFT finished it. No distortion of lower symmetry was looked for, except any that an order of spins or orbitals brings, so the crystal may be unstable against one.", "The hull is built from a list of measured and predicted phases of these elements, in the same method. Most of those were relaxed by a learned potential and then loosely by DFT, which in a few left the potential's cell as it was.", "In our tests the cohesive energies of 22 transition metals missed by 0.4 eV per atom on average, and a compound carries its elements' errors in proportion.", "The states at the Fermi level are averaged over about 0.1 eV.", "The formation energy is relative to fcc Ca, fcc Ag and tetragonal In."], "caution": "Some of these results are doubtful; see the notes after them.", "structure": {"cell": {"a": 4.648, "b": 6.039, "c": 8.98}, "sites": [["Ca", "4i", 0, 0, 0.2983], ["Ag", "4g", 0, 0.2726, 0], ["In", "2b", 0, 0.5, 0.5]], "relaxed_in": "r²SCAN", "before_relaxation": {"source": "a guess, made by putting other elements into a known structure and scaling its cell", "space_group": "Immm", "cell": {"a": 4.564, "b": 5.912, "c": 9.284}, "sites": [["Ca", "4i", 0, 0, 0.3025], ["Ag", "4g", 0, 0.2569, 0], ["In", "2b", 0, 0.5, 0.5]]}}, "values": {"formation_energy_eV_per_atom": -0.416, "energy_above_hull_meV_per_atom": 0, "cohesive_energy_eV_per_atom": 2.88, "band_gap_eV": 0.0, "states_at_fermi_level_per_eV_per_atom": 0.42, "unenhanced_sommerfeld_coefficient_mJ_per_K2_per_mol_of_atoms": 0.98, "density_g_per_cm3": 5.41, "volume_Å3_per_atom": 25.21, "magnetic_order": "none", "dimensions_of_bonding": 3, "is_polar": false, "nearest_neighbours_Å": {"Ag–Ag": 2.75, "Ag–In": 2.85, "Ca–Ag": 3.14}, "neighbours": {"Ca": "6 Ag (2 at 3.14 and 4 at 3.25 Å), 4 In (2 at 3.52 and 2 at 3.55 Å) and 5 Ca (1 at 3.62 and 4 at 3.91 Å)", "Ag": "2 Ag at 2.75 and 3.29 Å, 2 In at 2.85 Å and 6 Ca (2 at 3.14 and 4 at 3.25 Å)", "In": "4 Ag at 2.85 Å and 8 Ca (4 at 3.52 and 4 at 3.55 Å) [distorted icosahedron]"}, "lowest_mixture_of_other_formulas": [{"formula": "Ca3Ag3In", "space_group": "Pnma", "share_of_atoms": 0.7, "formation_energy_eV_per_atom": -0.382, "structure_is_by_analogy": true}, {"formula": "CaAgIn", "space_group": "Pnma", "share_of_atoms": 0.3, "formation_energy_eV_per_atom": -0.455, "structure_is_by_analogy": true}], "energy_above_that_mixture_meV_per_atom": -12}, "notes_on_the_results": {"notes": ["Another structure of this formula, one built by analogy with a form of LiCa₂Ag₂, in space group C2/c, is level with the crystal, and has nearly the same volume.", "No lower state came from starting with parallel spins."]}, "run_times": {"relaxation_and_ground_state": ["The learned potential PET-MAD, first guess at the structure, which DFT may not use (5 atoms): 11 s on 4 vCPUs (AMD EPYC).", "r²SCAN single point, 5 runs (5 atoms): from 6 s (72 k-points, spin-polarised) to 21 s (256 k-points, spin-polarised, light settings) on 4 vCPUs, summing to 62 s.", "r²SCAN relaxation (5 atoms, 288 k-points, 4 steps): 14 s on 4 vCPUs (Intel Xeon).", "r²SCAN relaxation (5 atoms, 768 k-points, 5 steps): 13 s on 16 vCPUs (Intel Xeon).", "r²SCAN single point with band energies (5 atoms, 400 k-points, bands at 300 k-points): 11 s on 4 vCPUs (AMD EPYC).", "Together these used 10 vCPU-minutes."]}}